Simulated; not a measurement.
{"formula": "Mg2Sn", "space_group": "Fm-3m", "property": "the elastic constants, and the bulk, shear and Young's moduli, in HSE06", "method": {"name": "small strains in HSE06, starting from the crystal as relaxed in HSE06", "program": "dft", "run_in": "HSE06", "as_run": ["The DFT code strained the relaxed crystal in HSE06. Its stresses aren't corrected for its coarse k-mesh, since r²SCAN may not hold this insulator's state."], "in_general": "The crystal is relaxed in HSE06, with D3 dispersion if its ground state is in HSE06+D3 or has layers, chains or molecules, and strained slightly along each independent direction, in its magnetic order. Each cell's atoms are relaxed on a coarse k-mesh, and r²SCAN's change of stress on a fine one corrects for that, except in magnetic, correlated or nearly gapless insulators. The moduli are Hill's means at 0 K. The DFT code relaxes the crystal and each strained cell's atoms, and gives the stresses. Our own scripts combine them and fit the constants."}, "notes": ["The DFT code strained the relaxed crystal in HSE06. Its stresses aren't corrected for its coarse k-mesh, since r²SCAN may not hold this insulator's state."], "structure": {"cell": {"a": 6.761}, "sites": [["Mg", "8c", 0.25, 0.25, 0.25], ["Sn", "4a", 0, 0, 0]], "relaxed_in": "HSE06", "starting_structure": "a measured one from the Crystallography Open Database"}, "values": {"bulk_modulus_in_HSE06_in_GPa": 46, "shear_modulus_in_HSE06_in_GPa": 35, "Young's_modulus_in_HSE06_in_GPa": 83}, "notes_on_the_results": {"notes": ["Elastic constants in GPa (atoms relaxed under strains of about 1%): C₁₁ = 86.5, C₁₂ = 25.9, C₄₄ = 37.7.", "A polycrystal, by Hill's mean: bulk modulus 46.1 GPa, shear modulus 34.5 GPa, Young's modulus 82.9 GPa, Poisson's ratio 0.20."]}, "run_times": {"this_calculation": ["HSE06 relaxation in a fixed cell for the elastic constants, 3 runs (3 atoms, 5×5×5 k-mesh): from 6 s (1 step) to 33 s (4 steps) on 16 vCPUs, summing to 63 s."]}}